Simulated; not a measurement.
{"formula": "BiVO4", "space_group": "Pbcn", "property": "point defect", "of": {"defect": "Bi vacancy"}, "method": {"name": "r²SCAN supercell at one k-point, searched from several starting structures in PBEsol, corrected for its size, and set against HSE06's band edges", "program": "VASP 6.6.1, with our DFT code for the band edges and the permittivity, and pydefect 0.10.1 for the correction", "known_error": "This sort of defect wasn't checked systematically, but donors' levels deeper than 0.1 eV were 0.4 eV from measured ones on average, and anion vacancies' 0.6 eV; formation energies were 0.5 eV off for Schottky and Frenkel pairs, nearly all in halides, and a like calculation of neutral oxygen vacancies was 0.8 eV off."}, "notes": ["At a charge of −1 or above, the vacancy's holes can bond the anions around it in many ways. So further starting structures brought those anions together, or moved one towards the empty site. The most promising new structures, if any, were also relaxed in r²SCAN, and count where it finds them clearly lower. A still lower one isn't ruled out.", "The remaining notes are on the crystal's structure and ground state.", "A real form can lie above another if it is made at high pressure or temperature. DFT can also misrank two forms, as r²SCAN puts rutile above anatase, and hcp Co above bcc.", "With spin–orbit coupling a gap in r²SCAN is usually too narrow, so it needn't be nearer the real one than the gap without."], "caution": "Some of these results are doubtful; see the notes after them.", "structure": {"cell": {"a": 5.023, "b": 11.979, "c": 5.307}, "sites": [["Bi", "4c", 0, 0.1148, 0.25], ["V", "4c", 0, 0.3935, 0.25], ["O", "8d", 0.1467, 0.3076, 0.0436], ["O", "8d", 0.2442, 0.0343, 0.9154]], "relaxed_in": "r²SCAN", "starting_structure": "a measured one from the Crystallography Open Database"}, "values": {"host_band_gap_eV": 3.73, "stable_charges": [3, 2, 1, -3], "further_charges_may_be_stable": true, "transition_levels": [{"charges": "+3/+2", "above_valence_band_eV": 0.51, "below_conduction_band_eV": 3.23}, {"charges": "+2/+1", "above_valence_band_eV": 0.84, "below_conduction_band_eV": 2.89}, {"charges": "+1/-3", "above_valence_band_eV": 0.99, "below_conduction_band_eV": 2.74}], "formation_energy_with_fermi_level_at_valence_band_top_eV": {"+3": 2.32, "+2": 2.83, "+1": 3.67, "0": 4.93, "-1": 6.14, "-3": 7.65}, "formation_energy_with_fermi_level_in_mid_gap_eV": 2.05, "growth_for_these_energies": {"favours_the_defect": "most", "chemical_potentials_from_elements_at_0_K_eV": {"Bi": -2.33}, "in_equilibrium_with": ["O₂ gas at 1000 K and 1 bar", "solid V₂O₅ from our own calculations"]}, "opposite_growth": {"chemical_potentials_from_elements_at_0_K_eV": {"Bi": 0.0}, "in_equilibrium_with": ["elemental Bi"], "adds_to_formation_energy_eV": 2.33}, "unpaired_electrons": {"+3": 0, "+2": 1, "+1": 2, "-3": 0}, "capture_of_a_carrier": {"charge_before": 1, "captures": "electron", "zero_phonon_line_eV": 2.47, "relaxation_energy_eV": 1.82, "mean_phonon_energy_meV": null, "huang_rhys_factor": null, "classical_barrier_to_nonradiative_capture_eV": null, "emission_peak_if_radiative_eV": null, "emission_width_at_300_K_eV": null}}, "ground_state": {"method": "r²SCAN", "program": "our DFT code", "energy_above_hull_meV_per_atom": 8, "magnetic_order": "none"}, "notes_on_the_results": {"notes": ["Charges from +3 to −3 were calculated, in a supercell of 96 atoms whose images lie 10.6 Å apart. There, at one mean-value k-point, away from Γ, VASP relaxed 51 defect structures with PBEsol, and then, with r²SCAN, the best at each charge that the defect held. A relaxation stops, often at its first step in the second functional, once it is predicted to gain under 4 meV more in the first or 8 meV in the second, and that gain is counted. One that runs out of steps may have up to 50 meV left. The size correction (after Kumagai and Oba) uses a static permittivity taken as 34 to 189 by axis. In our DFT code's perturbation theory with r²SCAN a polar vibration is too near zero in frequency to fix the permittivity, and that vibration is taken as real and very soft.", "Aligned by the mean electrostatic potential, HSE06's valence-band top lies 0.52 eV below r²SCAN's, and its conduction-band bottom 0.46 eV above r²SCAN's, whose gap is 2.76 eV with the supercell's settings. These values leave out spin–orbit coupling, which narrows the ground state's gap by 0.16 eV. Unless it is said below, a deep level stays put while those edges move, so its depth changes by that edge's shift.", "The level (+1/−3) takes more than one electron at once (negative U), and there the charge 0 lies 0.27 eV higher, −1 lies 0.48 eV higher and −2 lies 0.58 eV higher with its hole self-trapped (and its self-interaction taken out).", "At a charge of −3, its 8 nearest O (at first 2.34 to 2.66 Å away) move about 0.15 Å outwards. At a charge of +1, with two unpaired electrons and 94% of the atoms' spin on two O, one O atom nearby moves 1.6 Å towards the site, and then has 1 O at 1.22 Å, while one other O atom moves 0.9 Å towards the site. At a charge of +2, with one unpaired electron and 69% of the atoms' spin on two O, one O atom nearby moves 2.4 Å, into the empty site, and then has 2 O at 1.34 to 1.38 Å, while one other O atom moves 2.2 Å towards the site. At a charge of +3, one O atom nearby moves 2.3 Å, into the empty site, and then has 2 O at 1.45 Å, while one other O atom moves 2.2 Å towards the site, and 5 atoms have between them formed 3 O–O bonds of 1.45 Å.", "At a charge of −1 it or the atoms near it can rearrange, but the best such structure that was found misses being stable by 0.48 eV where it comes nearest: one O atom nearby moves 1.2 Å, and then has 1 O at 1.45 Å.", "At a charge of +1 the defect can capture an electron from the conduction-band bottom, which frees 2.47 eV. The atoms then rearrange, by 21.4 amu^½ Å in mass-weighted distance, and give 1.82 eV to phonons, so the emission peaks at 0.65 eV. Of that relaxation, 0.26 eV is the correction for the cell's size, mostly for the ions' polarisation beyond it. The motion and its forces are only those within the cell. An atom moves by 1.5 Å or more, so that distance is too long if a like site lies nearer. By the forces that set off that motion, the phonons' mean energy is 43 meV, and so the Huang–Rhys factor is 43. That makes the band 0.66 eV wide at half its height in the cold, and 0.80 eV at 300 K. The two states' parabolas cross 0.06 eV up, which is the classical barrier to capture without light. Any error in HSE06's gap passes into these energies. This capture is at the level (+1/0), 1.27 eV above the valence-band top and 2.47 eV below the conduction-band bottom. That isn't among the levels above, since the state at a charge of 0 misses being stable by 0.27 eV where it comes nearest. In that state, with one unpaired electron and 63% of the atoms' spin on one O, one O atom nearby moves 2.4 Å, into the empty site, and then has 1 O at 1.32 Å, while one other O atom moves 2.1 Å towards the site. One pair of parabolas doesn't describe so long a move, so the phonons' energy, the Huang–Rhys factor and the barrier can't be trusted. By these energies so much of what the capture frees goes to phonons that it would hardly give light, so its peak and width are only for information. The electron is taken from its band's edge, though by this method it first traps itself in this crystal, by 0.60 eV, which would lower the zero-phonon line by as much. In our tests in GaN, this method's emission peaks were 0.15 to 0.9 eV too low.", "With the Fermi level at the valence-band top, V on Bi's site and a distant vacancy of V together cost 2.3 eV less, so there this vacancy may turn into such a pair.", "With the Fermi level at the valence-band top, the formation energy is 7.24 eV at a charge of −2. By these runs that charge is never stable.", "O₂ is taken as no richer than at 1000 K and 1 bar, and all else is at 0 K. With the Fermi level less than 1.18 eV below the conduction-band bottom its energy is below zero, so it would form until it had pushed the Fermi level back.", "The level (+3/+2) lies inside r²SCAN's own valence band, and would leave the gap if it moved with that edge to HSE06's. Each charge's spin was chosen at a k-point that splits degenerate levels, and in PBEsol unless another came close there, so a higher one may be the true one. Only the nearest neighbours are listed, so longer bonds may be left out. In such a compound of Bi and V, HSE06's gap may be too wide as well as too narrow, and the levels' depths err with it. The edges' error also passes into the formation energies of charged states, and of those with a shallow or localised carrier.", "The remaining notes are on the crystal's structure and ground state.", "The crystal lies 8 meV per atom above another structure of this formula, one from the Materials Project in space group I4_1/a.", "Without spin–orbit coupling, a wide gap in r²SCAN of an oxide of Bi is typically within about 10% of the measured edge of absorption."]}, "run_times": {"this_property": ["Our DFT code, r²SCAN single point (24 atoms, 32 k-points): 13 s on 4 vCPUs (Intel Xeon 6975P-C).", "Our DFT code, HSE06 single point with band energies (24 atoms, 36 k-points, bands at 6 k-points): 3.5 min on 16 vCPUs (AMD EPYC).", "Our DFT code, r²SCAN single point with band energies (24 atoms, 64 k-points, bands at 4 k-points): 14 s on 4 vCPUs (AMD EPYC 9R45).", "Our DFT code, r²SCAN DFPT Γ-point phonons, permittivity and Born charges with their ground state (24 atoms, 48 k-points, further k-points of its own for the field's response): 6.5 min on 16 vCPUs (Intel Xeon).", "Our DFT code, r²SCAN DFPT Γ-point phonons with their ground state (24 atoms, 192 k-points): 4.4 min on 16 vCPUs (Intel Xeon).", "pydefect, finite-size charge corrections, 65 runs: 2 to 15 s each on 4 vCPUs, summing to 3.7 min.", "Its runs, timed or not, include those on the perfect crystal, and any on an element, but not those behind its hull of competing phases."]}}